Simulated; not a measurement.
{"formula": "Cu2CdSiTe2Se2", "space_group": "Fmm2", "property": "point defect", "of": {"defect": "N on Se's site"}, "method": {"name": "r²SCAN+rVV10 supercell at one k-point, searched from several starting structures in PBEsol, corrected for its size, and set against HSE06's band edges", "program": "VASP 6.6.1, with our DFT code for the band edges and the permittivity, and pydefect 0.10.1 for the correction", "known_error": "Twenty-four acceptors' levels were 0.26 eV from measured ones on average, and mostly too deep; formation energies were 0.5 eV off for Schottky and Frenkel pairs, nearly all in halides, and a like calculation of neutral oxygen vacancies was 0.8 eV off."}, "notes": ["Charges from +1 to −1 were calculated, in a supercell of 48 atoms whose images lie 11.0 Å apart. There, at one mean-value k-point, away from Γ, VASP relaxed eight defect structures with PBEsol, and then, with r²SCAN+rVV10, the best at each charge that the defect held. A relaxation stops, often at its first step in the second functional, once it is predicted to gain under 4 meV more in the first or 8 meV in the second, and that gain is counted. One that runs out of steps may have up to 50 meV left. The size correction (after Kumagai and Oba) uses a static permittivity of 11.5 to 12.5 by axis.", "N₂ is taken as no richer than at 1000 K and 1 bar, and all else is at 0 K.", "Only the nearest neighbours are listed, so longer bonds may be left out.", "The remaining notes are on the crystal's structure and ground state.", "r²SCAN+rVV10 puts Cu's and Ag's filled d levels too high, so such a compound's gap is typically 0.6 to 1.1 eV too narrow, and can close."], "caution": "Some of these results are doubtful; see the notes after them.", "values": {"host_band_gap_eV": 1.18, "stable_charges": [0, -1], "transition_levels": [{"charges": "0/-1", "above_valence_band_eV": 0.04, "below_conduction_band_eV": 1.14, "kind": "shallow acceptor"}], "formation_energy_with_fermi_level_at_valence_band_top_eV": {"0": 3.42, "-1": 3.46}, "formation_energy_with_fermi_level_in_mid_gap_eV": 2.87, "growth_for_these_energies": {"favours_the_defect": "most", "chemical_potentials_from_elements_at_0_K_eV": {"N": -2.12, "Se": -0.6}, "in_equilibrium_with": ["the phases into which the crystal would decompose, in its place", "solid CdTe from the Materials Project", "solid Cu₄Si from our own calculations", "solid Cu₇Te₄ from OQMD", "solid SiSe₂ (structure by analogy)", "solid Cd₄SiSe₆ from the Materials Project", "solid Si₃N₄ from the Materials Project"]}}, "structure": {"cell": {"a": 8.347, "b": 8.419, "c": 11.27}, "sites": [["Cu", "8b", 0.25, 0.25, 0], ["Cd", "4a", 0, 0, 0.2271], ["Si", "4a", 0, 0, 0.7296], ["Te", "8c", 0, 0.2308, 0.8715], ["Se", "8d", 0.2215, 0, 0.6047]], "relaxed_in": "r²SCAN+rVV10", "starting_structure": "a calculated one from the Open Quantum Materials Database"}, "ground_state": {"method": "r²SCAN+rVV10", "program": "our DFT code", "energy_above_hull_meV_per_atom": 32, "magnetic_order": "none"}, "notes_on_the_results": {"notes": ["Aligned by the mean electrostatic potential, HSE06's valence-band top lies 0.47 eV below r²SCAN+rVV10's, and its conduction-band bottom 0.14 eV above r²SCAN+rVV10's, whose gap is 0.58 eV with the supercell's settings. These values leave out spin–orbit coupling, which narrows the ground state's gap by 0.09 eV. Unless it is said below, a deep level stays put while those edges move, so its depth changes by that edge's shift.", "The level (0/−1) is shallow: no deeper state of its hole was found by a search that began in PBEsol, and a hydrogen-like model with a calculated band mass of 0.48 free-electron masses binds it by roughly 0.045 eV.", "At a charge of −1, it has 1 Si at 1.69 Å, 2 Cu at 1.97 Å and 1 Cd at 2.25 Å, where Se had 1 Si at 2.32 Å, 2 Cu at 2.42 Å and 1 Cd at 2.70 Å, and lies 0.3 Å off the site.", "These energies put the crystal 32 meV per atom above its competing phases of other formulas, so it is taken as level with them, which narrows the chemical potentials' range or fixes them."]}, "run_times": {"this_property": ["Our DFT code, r²SCAN single point, 2 runs (8 atoms): 12 s (4×4×4 k-mesh) and 23 s (200 k-points) on 4 vCPUs (AMD EPYC).", "Our DFT code, r²SCAN single point with band energies, 4 runs (8 atoms): from 16 s (5×5×5 k-mesh, bands at 4 k-points) to 46 s (128 k-points, bands at 110 k-points) on 4 vCPUs (AMD EPYC), summing to 99 s.", "Our DFT code, HSE06 single point with band energies (8 atoms, 75 k-points, bands at 1 k-point): 63 s on 16 vCPUs (AMD EPYC).", "Our DFT code, r²SCAN DFPT Γ-point phonons, permittivity and Born charges with their ground state (8 atoms, 200 k-points, further k-points of its own for the field's response): 97 s on 16 vCPUs (AMD EPYC).", "pydefect, finite-size charge corrections, 7 runs: 2 to 3 s each on 4 vCPUs (AMD EPYC), summing to 18 s.", "Its runs, timed or not, include those on the perfect crystal, and any on an element, but not those behind its hull of competing phases."]}}